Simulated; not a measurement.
{"formula": "BaZr2F10", "space_group": "C2/c", "property": "point defect", "of": {"defect": "F vacancy", "site": ["F", "8f", 0.1487, 0.2068, 0.0701]}, "method": {"name": "DD-RSH-CAM supercell at one k-point, with the atoms held where r²SCAN left them after a search in PBEsol, and corrected for its size", "program": "VASP 6.6.1, with our DFT code for the band gap and the permittivities, and pydefect 0.10.1 for the correction", "known_error": "Seven anion vacancies' levels were 0.2 eV from measured ones on average."}, "notes": ["VASP then ran DD-RSH-CAM on three of the defect's structures and on the perfect cell, with the atoms held. Those are the states that were stable in r²SCAN or might become so, and the hybrid hasn't tested any other charge. The valence-band top is the perfect cell's highest level, moved by r²SCAN's step from its k-point to the true top, and the gap of 12.3 eV is DD-RSH-CAM's by our DFT code. DD-RSH-CAM's share of exact exchange falls from 100% at short range to 43% at long range, which is the inverse of the crystal's electronic permittivity, and is half way between at 0.3 Å. Where a band edge is made of d levels whose shell isn't full, DD-RSH-CAM's gap can be far too wide: by 1 to 3 eV in the monoxides from MnO to NiO (Liu et al., 2020, J. Phys.: Condens. Matter 32, 015502). In our tests it is 0.7 eV too wide in TiO₂, whose shell is empty, and in LiCoO₂, whose cobalt has no moment, it is 6.5 eV where HSE06 gives 4.2.", "Only the nearest neighbours are listed, so longer bonds may be left out.", "The remaining notes are on the crystal's structure and ground state.", "The gap of a halide in r²SCAN is typically 25 to 35% too narrow, by our tests."], "caution": "Some of these results are doubtful; see the notes after them.", "structure": {"cell": {"a": 6.074, "b": 15.644, "c": 8.779, "beta": 106.65}, "sites": [["Ba", "4e", 0, 0.0699, 0.25], ["Zr", "8f", 0.1874, 0.3447, 0.0972], ["F", "4e", 0, 0.2988, 0.25], ["F", "4e", 0, 0.7987, 0.25], ["F", "8f", 0.1121, 0.3602, 0.5636], ["F", "8f", 0.1487, 0.2068, 0.0701], ["F", "8f", 0.194, 0.0552, 1.0001], ["F", "8f", 0.2412, 0.4328, 0.2663]], "relaxed_in": "r²SCAN", "starting_structure": "a measured one from the Crystallography Open Database"}, "values": {"host_band_gap_eV": 12.27, "stable_charges": [1, 0, -1], "transition_levels": [{"charges": "+1/0", "above_valence_band_eV": 10.41, "below_conduction_band_eV": 1.86}, {"charges": "0/-1", "above_valence_band_eV": 10.58, "below_conduction_band_eV": 1.69}]}, "ground_state": {"method": "r²SCAN", "program": "our DFT code", "energy_above_hull_meV_per_atom": 14, "magnetic_order": "none"}, "notes_on_the_results": {"notes": ["Charges from +1 to −1 were calculated, in a supercell of 78 atoms whose images lie 11.5 Å apart. There, at one mean-value k-point, away from Γ, VASP relaxed nine defect structures with PBEsol, and then, with r²SCAN, the best at each charge that the defect held. A relaxation stops, often at its first step in the second functional, once it is predicted to gain under 4 meV more in the first or 8 meV in the second, and that gain is counted. One that runs out of steps may have up to 50 meV left. The size correction (after Kumagai and Oba) uses a static permittivity of 7.5 to 8.8 by axis. Of three sites it is on the one that is lowest at a charge of +1, by 0.12 and 0.28 eV in PBEsol. Its other charges were started only there, and on another site its levels may differ. Of the six sites that F has, only three were calculated.", "As the Fermi level rises through the gap, the defect's charge goes from +1 to 0, then −1. (+1/0) lies 10.41 eV above the valence-band top and 1.86 eV below the conduction-band bottom. (0/−1) lies 10.58 eV above the valence-band top and 1.69 eV below the conduction-band bottom.", "Counting from the valence-band top, the study from r²SCAN's energies, in HSE06's gap of 8.3 eV, has (+1/0) at 7.29 eV; (0/−1) at 7.68 eV. That puts (+1/0) 1.00 eV and (0/−1) 0.62 eV below HSE06's conduction-band bottom.", "At a charge of +1, one F atom nearby moves 1.1 Å, to lie between two empty sites, and then has 1 Zr at 2.00 Å and 1 Ba at 2.66 Å, while 4 other F atoms move 0.6 to 1.1 Å. At a charge of 0, with one unpaired electron and 88% of the atoms' spin on two Zr, one F atom nearby moves 1.0 Å, to lie between two empty sites, and then has 1 Zr at 2.00 Å and 1 Ba at 2.54 Å, while one other F atom moves 0.6 Å towards the site. At a charge of −1, its 2 nearest Zr (at first 2.16 Å away) move about 0.15 Å inwards, and its 3 nearest F (at first 2.39 to 2.49 Å away) move by up to 0.2 Å outwards and 0.3 Å inwards.", "The charge 0 is stable by only 0.08 eV, which is within this method's error, so it may not be stable at all. In the study in r²SCAN, the last electron at a charge of −1 is bound hardly more deeply, if at all, than one that traps itself in the perfect crystal, which gains 1.10 eV with its self-interaction avoided. So it may belong or pass to the host, and that charge may not be stable."]}, "run_times": {"this_property": ["Our DFT code, r²SCAN DFPT permittivity and Born charges with their ground state (26 atoms, 24 k-points, further k-points of its own for the field's response): 17 s on 16 vCPUs (AMD EPYC).", "Our DFT code, RPA@r²SCAN dielectric matrix at one q-point with its ground state (26 atoms, 3 k-points, 1,667 empty bands, 150 eV screening cutoff): 61 s on 16 vCPUs (AMD EPYC).", "Our DFT code, DD-RSH-CAM single point (26 atoms, 12 k-points): 74 s on 16 vCPUs (AMD EPYC).", "Our DFT code, DD-RSH-CAM's screened stand-in single point with band energies (26 atoms, 12 k-points, bands at 2 k-points): 1.7 min on 16 vCPUs (AMD EPYC).", "Our DFT code, r²SCAN single point (26 atoms, 24 k-points): 19 s on 4 vCPUs (AMD EPYC).", "Our DFT code, HSE06 single point with band energies (26 atoms, 12 k-points, bands at 2 k-points): 95 s on 16 vCPUs (AMD EPYC).", "Our DFT code, r²SCAN single point with band energies (26 atoms, 60 k-points, bands at 4 k-points): 10 s on 16 vCPUs (AMD EPYC).", "Our DFT code, r²SCAN DFPT Γ-point phonons, permittivity and Born charges with their ground state (26 atoms, 24 k-points, further k-points of its own for the field's response): 78 s on 16 vCPUs (AMD EPYC).", "pydefect, finite-size charge corrections, 10 runs: 2 to 4 s each on 4 vCPUs, summing to 23 s.", "Its runs, timed or not, include those on the perfect crystal, and the semilocal search for the defect's structures."]}}